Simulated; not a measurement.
{"formula": "RbGdZnSe3", "space_group": "Cmcm", "property": "Bader charges", "method": {"name": "r²SCAN+rVV10, with Bader's analysis of the density", "program": "our DFT code", "known_error": "In our tests on over 100 crystals, our DFT code's and VASP's mean charges of an element differed by 0.01 e in the median, and by about 0.3 e at most, in perchlorates, where our DFT code's match a calculation with all the electrons."}, "notes": ["A Bader charge is not an oxidation state: in a salt it's usually smaller, and in an alloy it also counts how the atoms share the space.", "Our own script averages the atoms' charges, and gives any maximum of the density on a bond between two like atoms of a non-metal or metalloid to those atoms.", "The remaining notes are on the crystal's structure and ground state.", "The gap in r²SCAN+rVV10 is typically 20 to 30% too narrow, by our tests.", "r²SCAN+rVV10 can choose the wrong magnetic order, or give one to a crystal that really has none."], "structure": {"cell": {"a": 4.148, "b": 14.98, "c": 10.975}, "sites": [["Rb", "4c", 0, 0.2567, 0.25], ["Gd", "4a", 0, 0, 0], ["Zn", "4c", 0, 0.5398, 0.25], ["Se", "4c", 0, 0.9399, 0.25], ["Se", "8f", 0, 0.3741, 0.5629]], "relaxed_in": "r²SCAN+rVV10", "starting_structure": "a calculated one, made by putting other elements into a structure from the Materials Project or the Crystallography Open Database and relaxing it with the learned potential PET-OMat"}, "values": {"mean_charges_e": {"Rb": 0.82, "Gd": 1.86, "Zn": 0.72, "Se": -1.13}, "mean_basin_volumes_Å3": {"Rb": 28.1, "Gd": 17.1, "Zn": 14.3, "Se": 37.0}}, "ground_state": {"method": "r²SCAN+rVV10", "program": "our DFT code", "energy_above_hull_meV_per_atom": 0, "magnetic_order": "antiferromagnetic"}, "run_times": {"this_property": ["Our DFT code, r²SCAN+rVV10 single point with Bader charges (24 atoms, 72 k-points, spin-polarised): 2.8 min on 16 vCPUs (Intel Xeon)."]}}